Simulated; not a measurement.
{"formula": "Sr2SnSe3F2", "space_group": "Pnma", "property": "infrared spectrum", "method": {"name": "r²SCAN, from the harmonic vibrations at Γ and the Born charges", "program": "dft", "known_error": "In our tests of r²SCAN on 200 measured infrared and Raman lines of 41 crystals, half of the frequencies were within 1.6% and nine in ten within 7%, soft ones worst, but no intensity was compared with a measurement."}, "notes": ["By symmetry, the optical modes are 13Ag + 11B1g + 13B2g + 11B3g, seen in Raman spectra alone; 12B1u + 10B2u + 12B3u, seen in infrared spectra alone; and 11Au, seen in neither.", "Only a few kinds of bond are examined in naming a mode's motion, so it may also stretch others.", "The lines are at their harmonic, transverse frequencies. Stability away from Γ wasn't calculated. Intensities are areas, averaged over directions and for a mole of the formula as it's written. A relative one has the largest as 100, and is null where symmetry forbids the line. Brackets give the direction of the field that is absorbed. Only the main shares of the kinetic energy are given.", "The values leave out spin–orbit coupling.", "The remaining notes are on the crystal's structure and ground state.", "The gap in r²SCAN is typically 20 to 30% too narrow, by our tests.", "With spin–orbit coupling a gap in r²SCAN is usually too narrow, so it needn't be nearer the real one than the gap without."], "caution": "The crystal's structure or ground state is in some doubt; see the notes after the results.", "values": {"infrared_active_lines": 34, "strongest_line_cm-1": 232, "its_intensity_km_per_mol": 693, "total_intensity_km_per_mol": 2041, "highest_polar_longitudinal_frequency_cm-1": 341, "lines": [{"frequency_cm-1": 36, "symmetry": "Au", "relative_intensity": null, "raman_active": false, "kinetic_energy": "Sr 49%, Se 41%"}, {"frequency_cm-1": 38, "symmetry": "Ag", "relative_intensity": null, "raman_active": true, "kinetic_energy": "Se 51%, Sn 45%"}, {"frequency_cm-1": 38, "symmetry": "B2g", "relative_intensity": null, "raman_active": true, "kinetic_energy": "Se 52%, Sn 44%"}, {"frequency_cm-1": 40, "symmetry": "B2u (∥ b)", "relative_intensity": 0, "raman_active": false, "kinetic_energy": "Sr 57%, Se 32%"}, {"frequency_cm-1": 51, "symmetry": "B1g", "relative_intensity": null, "raman_active": true, "kinetic_energy": "Se 78%, Sn 19%"}, {"frequency_cm-1": 58, "symmetry": "B3g", "relative_intensity": null, "raman_active": true, "kinetic_energy": "Se 93%"}, {"frequency_cm-1": 59, "symmetry": "B3u (∥ a)", "relative_intensity": 0, "raman_active": false, "kinetic_energy": "Sn 36%, Sr 33%, Se 25%"}, {"frequency_cm-1": 62, "symmetry": "Au", "relative_intensity": null, "raman_active": false, "kinetic_energy": "Se 73%, Sn 20%"}, {"frequency_cm-1": 64, "symmetry": "B1u (∥ c)", "relative_intensity": 0, "raman_active": false, "kinetic_energy": "Sn 37%, Sr 34%, Se 23%"}, {"frequency_cm-1": 64, "symmetry": "B2u (∥ b)", "relative_intensity": 6, "raman_active": false, "kinetic_energy": "Se 70%, Sr 27%"}, {"frequency_cm-1": 66, "symmetry": "B3g", "relative_intensity": null, "raman_active": true, "kinetic_energy": "Se 60%, Sn 37%"}, {"frequency_cm-1": 68, "symmetry": "Ag", "relative_intensity": null, "raman_active": true, "kinetic_energy": "Se 53%, Sn 42%"}, {"frequency_cm-1": 72, "symmetry": "Au", "relative_intensity": null, "raman_active": false, "kinetic_energy": "Se 63%, Sn 22%"}, {"frequency_cm-1": 73, "symmetry": "B3u (∥ a)", "relative_intensity": 0, "raman_active": false, "kinetic_energy": "Se 48%, Sn 46%"}, {"frequency_cm-1": 74, "symmetry": "B1g", "relative_intensity": null, "raman_active": true, "kinetic_energy": "Se 72%, Sn 16%"}, {"frequency_cm-1": 76, "symmetry": "B3u (∥ a)", "relative_intensity": 0, "raman_active": false, "kinetic_energy": "Sr 70%"}, {"frequency_cm-1": 81, "symmetry": "B1u (∥ c)", "relative_intensity": 0, "raman_active": false, "kinetic_energy": "Se 67%, Sn 18%"}, {"frequency_cm-1": 84, "symmetry": "B2g", "relative_intensity": null, "raman_active": true, "kinetic_energy": "Se 51%, Sr 31%, Sn 18%"}, {"frequency_cm-1": 84, "symmetry": "B1g", "relative_intensity": null, "raman_active": true, "kinetic_energy": "Se 63%, Sr 33%"}, {"frequency_cm-1": 85, "symmetry": "Ag", "relative_intensity": null, "raman_active": true, "kinetic_energy": "Se 52%, Sr 31%, Sn 18%"}, {"frequency_cm-1": 85, "symmetry": "B2g", "relative_intensity": null, "raman_active": true, "kinetic_energy": "Se 64%, Sn 26%"}, {"frequency_cm-1": 86, "symmetry": "B3g", "relative_intensity": null, "raman_active": true, "kinetic_energy": "Se 62%, Sr 31%"}, {"frequency_cm-1": 93, "symmetry": "Au", "relative_intensity": null, "raman_active": false, "kinetic_energy": "Sr 95%"}, {"frequency_cm-1": 93, "symmetry": "B3g", "relative_intensity": null, "raman_active": true, "kinetic_energy": "Sr 96%"}, {"frequency_cm-1": 95, "symmetry": "B2u (∥ b)", "relative_intensity": 12, "raman_active": false, "kinetic_energy": "Se 49%, Sr 40%"}, {"frequency_cm-1": 95, "symmetry": "B1u (∥ c)", "relative_intensity": 3, "raman_active": false, "kinetic_energy": "Sr 92%"}, {"frequency_cm-1": 95, "symmetry": "B2g", "relative_intensity": null, "raman_active": true, "kinetic_energy": "Sr 83%"}, {"frequency_cm-1": 97, "symmetry": "Ag", "relative_intensity": null, "raman_active": true, "kinetic_energy": "Sr 45%, Se 33%, Sn 22%"}, {"frequency_cm-1": 97, "symmetry": "Au", "relative_intensity": null, "raman_active": false, "kinetic_energy": "Sr 56%, Se 41%"}, {"frequency_cm-1": 101, "symmetry": "B1g", "relative_intensity": null, "raman_active": true, "kinetic_energy": "Sr 57%, Se 37%"}, {"frequency_cm-1": 105, "symmetry": "B1u (∥ c)", "relative_intensity": 2, "raman_active": false, "kinetic_energy": "Sr 46%, Se 27%, Sn 25%"}, {"frequency_cm-1": 108, "symmetry": "B3u (∥ a)", "relative_intensity": 0, "raman_active": false, "kinetic_energy": "Se 65%, Sn 20%"}, {"frequency_cm-1": 109, "symmetry": "B3g", "relative_intensity": null, "raman_active": true, "kinetic_energy": "Se 85%"}, {"frequency_cm-1": 111, "symmetry": "B2u (∥ b)", "relative_intensity": 0, "raman_active": false, "kinetic_energy": "Se 76%, Sr 18%"}, {"frequency_cm-1": 112, "symmetry": "B3u (∥ a)", "relative_intensity": 17, "raman_active": false, "kinetic_energy": "Se 67%, Sr 20%"}, {"frequency_cm-1": 113, "symmetry": "B1u (∥ c)", "relative_intensity": 7, "raman_active": false, "kinetic_energy": "Se 55%, Sr 37%"}, {"frequency_cm-1": 113, "symmetry": "Au", "relative_intensity": null, "raman_active": false, "kinetic_energy": "Se 68%, Sr 21%"}, {"frequency_cm-1": 114, "symmetry": "B2u (∥ b)", "relative_intensity": 0, "raman_active": false, "kinetic_energy": "Se 71%, Sn 16%"}, {"frequency_cm-1": 117, "symmetry": "B2g", "relative_intensity": null, "raman_active": true, "kinetic_energy": "Se 47%, Sn 27%, Sr 25%"}, {"frequency_cm-1": 122, "symmetry": "Ag", "relative_intensity": null, "raman_active": true, "kinetic_energy": "Sr 57%, Se 39%"}, {"frequency_cm-1": 125, "symmetry": "Au", "relative_intensity": null, "raman_active": false, "kinetic_energy": "Se 57%, Sr 40%"}, {"frequency_cm-1": 126, "symmetry": "B1g", "relative_intensity": null, "raman_active": true, "kinetic_energy": "Sr 57%, Se 41%"}, {"frequency_cm-1": 127, "symmetry": "Ag", "relative_intensity": null, "raman_active": true, "kinetic_energy": "Sr 56%, Se 36%"}, {"frequency_cm-1": 128, "symmetry": "B1g", "relative_intensity": null, "raman_active": true, "kinetic_energy": "Se 56%, Sr 41%"}, {"frequency_cm-1": 129, "symmetry": "B1u (∥ c)", "relative_intensity": 0, "raman_active": false, "kinetic_energy": "Se 55%, Sr 24%, Sn 19%"}, {"frequency_cm-1": 129, "symmetry": "B3g", "relative_intensity": null, "raman_active": true, "kinetic_energy": "Sr 60%, Se 38%"}, {"frequency_cm-1": 130, "symmetry": "B2g", "relative_intensity": null, "raman_active": true, "kinetic_energy": "Sr 54%, Se 38%"}, {"frequency_cm-1": 141, "symmetry": "Ag", "relative_intensity": null, "raman_active": true, "kinetic_energy": "Sr 97%"}, {"frequency_cm-1": 144, "symmetry": "B1g", "relative_intensity": null, "raman_active": true, "kinetic_energy": "Sr 94%"}, {"frequency_cm-1": 159, "symmetry": "B2g", "relative_intensity": null, "raman_active": true, "kinetic_energy": "Sr 90%"}, {"frequency_cm-1": 159, "symmetry": "B3u (∥ a)", "relative_intensity": 0, "raman_active": false, "kinetic_energy": "Sr 90%"}, {"frequency_cm-1": 160, "symmetry": "B3g", "relative_intensity": null, "raman_active": true, "kinetic_energy": "Sr 92%"}, {"frequency_cm-1": 161, "symmetry": "B2u (∥ b)", "relative_intensity": 0, "raman_active": false, "kinetic_energy": "Sr 88%"}, {"frequency_cm-1": 171, "symmetry": "B3u (∥ a)", "relative_intensity": 1, "raman_active": false, "kinetic_energy": "F 98%", "motion": "stretches Sr–F"}, {"frequency_cm-1": 171, "symmetry": "B2u (∥ b)", "relative_intensity": 0, "raman_active": false, "kinetic_energy": "F 97%", "motion": "stretches Sr–F"}, {"frequency_cm-1": 172, "symmetry": "Ag", "relative_intensity": null, "raman_active": true, "kinetic_energy": "F 99%", "motion": "stretches Sr–F"}, {"frequency_cm-1": 172, "symmetry": "B1g", "relative_intensity": null, "raman_active": true, "kinetic_energy": "F 99%", "motion": "stretches Sr–F"}, {"frequency_cm-1": 190, "symmetry": "B1u (∥ c)", "relative_intensity": 47, "raman_active": false, "kinetic_energy": "F 81%, Sr 18%", "motion": "stretches Sr–F"}, {"frequency_cm-1": 190, "symmetry": "Au", "relative_intensity": null, "raman_active": false, "kinetic_energy": "F 82%, Sr 18%", "motion": "stretches Sr–F"}, {"frequency_cm-1": 192, "symmetry": "B3u (∥ a)", "relative_intensity": 48, "raman_active": false, "kinetic_energy": "F 82%, Sr 17%", "motion": "stretches Sr–F"}, {"frequency_cm-1": 192, "symmetry": "B2u (∥ b)", "relative_intensity": 0, "raman_active": false, "kinetic_energy": "F 83%, Sr 17%", "motion": "stretches Sr–F"}, {"frequency_cm-1": 199, "symmetry": "Ag", "relative_intensity": null, "raman_active": true, "kinetic_energy": "Se 92%", "motion": "stretches Sn–Se"}, {"frequency_cm-1": 199, "symmetry": "B3u (∥ a)", "relative_intensity": 0, "raman_active": false, "kinetic_energy": "Se 90%", "motion": "stretches Sn–Se"}, {"frequency_cm-1": 201, "symmetry": "B1u (∥ c)", "relative_intensity": 0, "raman_active": false, "kinetic_energy": "Se 88%", "motion": "stretches Sn–Se"}, {"frequency_cm-1": 202, "symmetry": "B2g", "relative_intensity": null, "raman_active": true, "kinetic_energy": "Se 87%", "motion": "stretches Sn–Se"}, {"frequency_cm-1": 210, "symmetry": "B1u (∥ c)", "relative_intensity": 12, "raman_active": false, "kinetic_energy": "Se 68%, Sn 21%", "motion": "stretches Sn–Se"}, {"frequency_cm-1": 210, "symmetry": "B2g", "relative_intensity": null, "raman_active": true, "kinetic_energy": "Se 72%, Sn 21%", "motion": "stretches Sn–Se"}, {"frequency_cm-1": 212, "symmetry": "Ag", "relative_intensity": null, "raman_active": true, "kinetic_energy": "Se 68%, Sn 32%", "motion": "stretches Sn–Se"}, {"frequency_cm-1": 212, "symmetry": "B3u (∥ a)", "relative_intensity": 8, "raman_active": false, "kinetic_energy": "Se 68%, Sn 32%", "motion": "stretches Sn–Se"}, {"frequency_cm-1": 221, "symmetry": "B3g", "relative_intensity": null, "raman_active": true, "kinetic_energy": "F 100%", "motion": "stretches Sr–F"}, {"frequency_cm-1": 221, "symmetry": "B2g", "relative_intensity": null, "raman_active": true, "kinetic_energy": "F 99%", "motion": "stretches Sr–F"}, {"frequency_cm-1": 223, "symmetry": "Ag", "relative_intensity": null, "raman_active": true, "kinetic_energy": "F 94%", "motion": "stretches Sr–F"}, {"frequency_cm-1": 223, "symmetry": "B1g", "relative_intensity": null, "raman_active": true, "kinetic_energy": "F 98%", "motion": "stretches Sr–F"}, {"frequency_cm-1": 223, "symmetry": "Au", "relative_intensity": null, "raman_active": false, "kinetic_energy": "F 97%", "motion": "stretches Sr–F"}, {"frequency_cm-1": 224, "symmetry": "B1u (∥ c)", "relative_intensity": 1, "raman_active": false, "kinetic_energy": "F 93%", "motion": "stretches Sr–F"}, {"frequency_cm-1": 232, "symmetry": "B2u (∥ b)", "relative_intensity": 100, "raman_active": false, "kinetic_energy": "F 53%, Sn 24%, Se 18%", "motion": "stretches Sr–F and Sn–Se"}, {"frequency_cm-1": 232, "symmetry": "Ag", "relative_intensity": null, "raman_active": true, "kinetic_energy": "Se 71%, Sn 22%", "motion": "stretches Sn–Se"}, {"frequency_cm-1": 233, "symmetry": "B3u (∥ a)", "relative_intensity": 10, "raman_active": false, "kinetic_energy": "Se 74%, Sn 23%", "motion": "stretches Sn–Se"}, {"frequency_cm-1": 238, "symmetry": "B1u (∥ c)", "relative_intensity": 4, "raman_active": false, "kinetic_energy": "Se 58%, Sn 41%", "motion": "stretches Sn–Se"}, {"frequency_cm-1": 238, "symmetry": "B2g", "relative_intensity": null, "raman_active": true, "kinetic_energy": "Se 59%, Sn 41%", "motion": "stretches Sn–Se"}, {"frequency_cm-1": 243, "symmetry": "B3g", "relative_intensity": null, "raman_active": true, "kinetic_energy": "F 99%", "motion": "stretches Sr–F"}, {"frequency_cm-1": 243, "symmetry": "B2g", "relative_intensity": null, "raman_active": true, "kinetic_energy": "F 99%", "motion": "stretches Sr–F"}, {"frequency_cm-1": 245, "symmetry": "B1g", "relative_intensity": null, "raman_active": true, "kinetic_energy": "F 99%", "motion": "stretches Sr–F"}, {"frequency_cm-1": 245, "symmetry": "Ag", "relative_intensity": null, "raman_active": true, "kinetic_energy": "F 98%", "motion": "stretches Sr–F"}, {"frequency_cm-1": 255, "symmetry": "Au", "relative_intensity": null, "raman_active": false, "kinetic_energy": "F 42%, Sn 30%, Se 27%", "motion": "stretches Sn–Se and Sr–F"}, {"frequency_cm-1": 256, "symmetry": "B3g", "relative_intensity": null, "raman_active": true, "kinetic_energy": "F 41%, Sn 30%, Se 28%", "motion": "stretches Sn–Se and Sr–F"}, {"frequency_cm-1": 282, "symmetry": "B1u (∥ c)", "relative_intensity": 0, "raman_active": false, "kinetic_energy": "F 92%", "motion": "stretches Sr–F"}, {"frequency_cm-1": 282, "symmetry": "B2g", "relative_intensity": null, "raman_active": true, "kinetic_energy": "F 93%", "motion": "stretches Sr–F"}, {"frequency_cm-1": 288, "symmetry": "Au", "relative_intensity": null, "raman_active": false, "kinetic_energy": "F 56%, Se 26%, Sn 18%", "motion": "stretches Sr–F and Sn–Se"}, {"frequency_cm-1": 288, "symmetry": "B3g", "relative_intensity": null, "raman_active": true, "kinetic_energy": "F 58%, Se 25%, Sn 17%", "motion": "stretches Sr–F and Sn–Se"}, {"frequency_cm-1": 288, "symmetry": "B1g", "relative_intensity": null, "raman_active": true, "kinetic_energy": "Se 52%, Sn 48%", "motion": "stretches Sn–Se"}, {"frequency_cm-1": 306, "symmetry": "B2u (∥ b)", "relative_intensity": 14, "raman_active": false, "kinetic_energy": "F 37%, Se 33%, Sn 27%", "motion": "stretches Sn–Se"}, {"frequency_cm-1": 341, "symmetry": "B3u (∥ a)", "relative_intensity": 0, "raman_active": false, "kinetic_energy": "F 84%, Sr 16%", "motion": "stretches Sr–F"}]}, "structure": {"cell": {"a": 6.154, "b": 19.469, "c": 6.141}, "sites": [["Sr", "8d", 0.2458, 0.0688, 0.0042], ["Sn", "4c", 0.3517, 0.25, 0.4205], ["Se", "4c", 0.263, 0.25, 0.009], ["Se", "8d", 0.2418, 0.1301, 0.5122], ["F", "8d", 0.0013, 0.0007, 0.7465]], "relaxed_in": "r²SCAN", "starting_structure": "a measured one from the Crystallography Open Database"}, "ground_state": {"method": "r²SCAN", "program": "dft", "energy_above_hull_meV_per_atom": 0, "magnetic_order": "none"}, "notes_on_the_results": {"notes": ["The Born charges, as means over directions and each element's atoms, are 2.83 for Sr, 2.73 for Sn, −1.64 for Se and −1.73 for F. A line's dipole needn't follow from the mean Born charges, since their principal values run from 2.06 to 3.44 for Sn, from −2.27 to −0.74 for Se and from −2.37 to −1.35 for F.", "The remaining notes are on the crystal's structure and ground state.", "The ground state's band edges weren't searched for again with spin–orbit coupling, so its gap with that may be too wide."]}, "run_times": {"this_property": ["r²SCAN DFPT Γ-point phonons, permittivity and Born charges with their ground state (32 atoms, 18 k-points, further k-points of its own for the field's response): 4.5 min on 16 vCPUs (AMD EPYC)."]}}